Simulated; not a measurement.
{"formula": "MgAg7Zn5", "space_group": "Imm2", "property": "orbital make-up of the electronic states", "method": {"name": "r²SCAN, with Löwdin's projections of the states", "program": "our DFT code", "known_error": "In our tests on 61 crystals, our DFT code and VASP agreed within 0.05 eV on a centre and 1 point on a share nine times in ten, but another choice of orbitals often changes a share by 10 to 60% of itself, and typically moves a centre by 0.1 eV, or by 0.3 for an early metal's d and 0.7 for a metal's p."}, "notes": ["Our DFT code projects the states on free atoms' orbitals, made orthogonal by Löwdin's method, and our own script averages over energy, so counts and shares are approximate.", "A shell's centre is the mean energy of the middle 80% of its filled states, over all its element's atoms, and its marks are the means around their 10% and 90% points. Its count includes its share of the bonds, so a formally empty shell has one too.", "In our tests against measurement (in arXiv:1505.05245 and arXiv:2007.11150), r²SCAN put the d states of Zn and Cd 1.6 to 3.2 eV too high.", "Energies are from the Fermi level, and states are counted down to −12 eV, or −17 for Zn 3d. A shell may have gaps between its marks, so its centre is a mean and needn't be a level. Weight in a distant band can pull a mark far out, and the centre too.", "Densities of states are of both spins, and are converged to about 5%, except beside narrow peaks and in dips. Those at the Fermi level are averaged over about 0.1 eV, so beside a steep edge they take in its tail."], "caution": "Some of these results are doubtful; see the notes after them.", "values": {"filled_shells": {"Ag 4d": {"electrons_per_atom": 9.9, "centre_eV": -5.09, "lower_mark_eV": -6.4, "upper_mark_eV": -4.0}, "Zn 3d": {"electrons_per_atom": 10.0, "centre_eV": -7.78, "lower_mark_eV": -8.3, "upper_mark_eV": -7.0}}, "states_at_the_fermi_level_per_eV_per_atom": 0.29, "mean_states_per_eV_per_atom_in_ranges_from_the_fermi_level": {"−1.5 to 0 eV": 0.28, "−0.3 to 0 eV": 0.33, "0 to 0.3 eV": 0.28, "0 to 1.5 eV": 0.21}, "shares_at_the_fermi_level_percent": {"Ag 4d": 7, "Zn 3d": 1, "the rest": 92}, "states_at_the_fermi_level_per_eV_per_atom_of_its_element": {"Ag 4d": 0.037, "Zn 3d": 0.006}}, "structure": {"cell": {"a": 5.092, "b": 9.129, "c": 9.266}, "sites": [["Mg", "2a", 0, 0, 0], ["Ag", "2a", 0, 0, 0.3485], ["Ag", "2a", 0, 0, 0.6501], ["Ag", "2b", 0, 0.5, 0.7145], ["Ag", "4d", 0, 0.3019, 0.4884], ["Ag", "4d", 0, 0.3454, 0.9937], ["Zn", "2b", 0, 0.5, 0.2685], ["Zn", "8e", 0.2497, 0.252, 0.2413]], "relaxed_in": "r²SCAN", "starting_structure": "a calculated one from the Alexandria database"}, "ground_state": {"method": "r²SCAN", "program": "our DFT code", "energy_above_hull_meV_per_atom": 27, "magnetic_order": "none"}, "notes_on_the_results": {"notes": ["Within 1.5 eV of the Fermi level the density of states, per eV and atom and averaged over about 0.1 eV, is highest (0.34) at −0.20 eV. Within 1.5 eV of the Fermi level it is lowest (0.14) at +0.85 eV.", "The rest of the states lies in shells that aren't named, such as most elements' outer s, or in no orbital, as between the atoms. At the Fermi level it is so large that the named shells are a poor description. Most metals' empty p shells aren't projected on, so their neighbours' counts and shares take in part of that weight."]}, "run_times": {"this_property": ["Our DFT code, r²SCAN single point with density of states (13 atoms, 8×8×8 k-mesh, 15×15×15 k-mesh for the density of states): 2.2 min on 16 vCPUs (AMD EPYC)."]}}